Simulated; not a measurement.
{"formula": "Al3O3N", "space_group": "R-3m", "property": "point defect", "of": {"defect": "interstitial H"}, "method": {"name": "HSE06 supercell at one k-point, with the atoms held where r²SCAN left them after a search in PBEsol, and corrected for its size", "program": "VASP 6.6.1, with our DFT code for the band gap and the permittivities, and pydefect 0.10.1 for the correction", "known_error": "Hydrogen's levels were 0.09 eV from measured ones on average in eight semiconductors, though in wide gaps it came out deep where a shallow state is also seen."}, "notes": ["Charges from +1 to −1 were calculated, in a supercell of 84 atoms whose images lie 9.8 Å apart. There, at one mean-value k-point, away from Γ, VASP relaxed eleven defect structures with PBEsol, and then, with r²SCAN, the best at each charge that the defect held. A relaxation stops, often at its first step in the second functional, once it is predicted to gain under 4 meV more in the first or 8 meV in the second, and that gain is counted. One that runs out of steps may have up to 50 meV left. The size correction (after Kumagai and Oba) uses a static permittivity of 9.6 to 10.2 by axis.", "Only its likeliest places were calculated, so a lower one may have been missed. Only the nearest neighbours are listed, so longer bonds may be left out.", "The remaining notes are on the crystal's structure and ground state.", "The gap in r²SCAN is typically 20 to 30% too narrow, by our tests."], "caution": "Some of these results are doubtful; see the notes after them.", "values": {"host_band_gap_eV": 5.85, "stable_charges": [1, -1], "transition_levels": [{"charges": "+1/-1", "above_valence_band_eV": 3.51, "below_conduction_band_eV": 2.34}]}, "structure": {"cell": {"a": 5.617, "c": 13.954}, "sites": [["Al", "3a", 0, 0, 0], ["Al", "6c", 0, 0, 0.3675], ["Al", "9d", 0.5, 0, 0.5], ["O", "18h", 0.1579, 0.8421, 0.0826], ["N", "6c", 0, 0, 0.2376]], "relaxed_in": "r²SCAN", "starting_structure": "a calculated one from the Materials Project"}, "ground_state": {"method": "r²SCAN", "program": "our DFT code", "energy_above_hull_meV_per_atom": 57, "magnetic_order": "none"}, "notes_on_the_results": {"notes": ["VASP then ran HSE06 on three of the defect's structures and on the perfect cell, with the atoms held. Those are the states that were stable in r²SCAN or might become so, and the hybrid hasn't tested any other charge. The valence-band top is the perfect cell's highest level, moved by r²SCAN's step from its k-point to the true top, and the gap of 5.9 eV is HSE06's by our DFT code.", "As the Fermi level rises through the gap, the defect's charge goes from +1 to −1. (+1/−1) lies 3.51 eV above the valence-band top and 2.34 eV below the conduction-band bottom. It takes more than one electron at once (negative U), and there the charge 0 lies 1.56 eV higher.", "Counting from the valence-band top, the study from r²SCAN's energies, in the same gap, has (+1/−1) at 3.54 eV.", "At a charge of +1, it has 1 N at 1.02 Å. At a charge of −1, it has 2 Al at 1.67 Å.", "HSE06 often makes so wide a gap too narrow, by a few tenths of an eV or, in the widest, by over 2 eV, so levels may lie further from one edge or both than is given, and one just inside the true gap may be missed.", "Another form of this crystal is 4 meV per atom lower, so this one may be unstable to a distortion that this supercell can't hold."]}, "run_times": {"this_property": ["Our DFT code, r²SCAN single point (14 atoms, 4×4×4 k-mesh): 5 s on 4 vCPUs (AMD EPYC).", "Our DFT code, HSE06 single point (14 atoms, 50 k-points): 9 s on 16 vCPUs (AMD EPYC).", "Our DFT code, r²SCAN single point with band energies (14 atoms, 5×5×5 k-mesh, bands at 4 k-points): 9 s on 4 vCPUs (AMD EPYC).", "Our DFT code, r²SCAN DFPT Γ-point phonons, permittivity and Born charges with their ground state (14 atoms, 4×4×4 k-mesh, further k-points of its own for the field's response): 13 s on 16 vCPUs (AMD EPYC).", "pydefect, finite-size charge corrections, 13 runs: 2 to 8 s each on 4 vCPUs, summing to 58 s.", "Its runs, timed or not, include those on the perfect crystal, and the semilocal search for the defect's structures."]}}